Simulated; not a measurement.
{"formula": "NH4Sn(SO4)F", "space_group": "P2_1/c", "property": "surface energy and band edges", "of": {"face": "(0 1 0)", "termination": "SnO, with SO at 1.33 Å beneath it as cut"}, "method": {"name": "r²SCAN+rVV10 on a slab, with HSE06 for the band edges that are marked so", "program": "dft", "known_error": "In our tests on ten faces, ionisation energies were on average 0.4 eV off in HSE06 and 0.8 in r²SCAN, and up to 1.1 and 1.7 too low (MgO), and seven faces' affinities 0.3 and 0.4 eV off on average, and up to 0.9 and 1.2; the surface energy is untested."}, "notes": ["The band edges are the crystal's own, and leave out the face's states in the gap.", "Layers, chains or molecules can stay where the learned potential left them, with forces under the limit, so the outer atoms' moves are unsure.", "The cut breaks 5.2 Sn–O (2.43 Å) bonds per nm², for the two new faces together.", "The slab is bare and stoichiometric. A learned potential (PET-OMat) chose its cut and starting positions, from which r²SCAN+rVV10 relaxed it, with its middle held. A reconstruction may have been missed.", "The values leave out spin–orbit coupling.", "The remaining notes are on the crystal's structure and ground state.", "The gap in r²SCAN+rVV10 is typically 20 to 30% too narrow, by our tests."], "caution": "The crystal's structure or ground state is in some doubt; see the notes after the results.", "structure": {"cell": {"a": 4.79, "b": 13.935, "c": 8.107, "beta": 89.87}, "sites": [["N", "4e", 0.2354, 0.0518, 0.2399], ["H", "4e", 0.048, 0.0743, 0.2885], ["H", "4e", 0.2325, 0.06, 0.1138], ["H", "4e", 0.2641, -0.0198, 0.2645], ["H", "4e", 0.3979, 0.0902, 0.2901], ["Sn", "4e", 0.1823, 0.7388, 0.9757], ["S", "4e", 0.2793, 0.1443, 0.765], ["O", "4e", 0.1231, 0.1307, 0.6063], ["O", "4e", 0.2045, 0.2405, 0.8323], ["O", "4e", 0.2161, 0.0674, 0.8805], ["O", "4e", 0.4162, 0.6439, 0.7753], ["F", "4e", 0.2708, 0.6309, 0.1363]], "relaxed_in": "r²SCAN+rVV10", "starting_structure": "a measured one from the Crystallography Open Database", "slab": {"atoms": 96, "thickness_A": 27.9, "surface_cell": {"a": 4.79, "b": 8.11, "gamma": 89.9}}}, "values": {"surface_energy_J_per_m2": 0.3, "ionisation_energy_eV": 6.61, "electron_affinity_eV": 2.15, "ionisation_energy_hse06_eV": 7.03, "electron_affinity_hse06_eV": 1.73, "gap_at_face_eV": 4.19, "empty_surface_states_below_conduction_bottom_eV": 0.27, "tensile_surface_stress_averaged_over_directions_N_per_m": 0.3, "outer_atoms_move_out_from_slab_middle_A": {"Sn": -0.11, "O": -0.02}}, "ground_state": {"method": "r²SCAN+rVV10", "program": "dft", "energy_above_hull_meV_per_atom": 45, "magnetic_order": "none"}, "notes_on_the_results": {"notes": ["Another cut of this face gives 0.29 J/m².", "The remaining notes are on the crystal's structure and ground state.", "Learned potentials relaxed some other structures of this formula and put them higher, and DFT didn't calculate them, so one may still be lower."]}, "run_times": {"this_property": ["The learned potential PET-OMat, first guess at the structure, which DFT may not use (48 atoms): 13 s on 4 vCPUs (Intel Xeon).", "The learned potential PET-OMat, screening and relaxations of candidate slabs, 5 runs: from 7 s (at most 128 atoms) to 25 min (at most 200 atoms, 9 faces) on 16 vCPUs, summing to 44 min.", "r²SCAN+rVV10 relaxation in a fixed cell, 8 runs (cell with vacuum): from 33 s (48 atoms, 8 k-points, 9 steps) to 6.0 min (144 atoms, 8 k-points, 10 steps) on 16 vCPUs, summing to 21 min.", "r²SCAN+rVV10 single point, 15 runs: from 10 s (96 atoms, 3 k-points, cell with vacuum) to 1.8 min (240 atoms, 6 k-points, cell with vacuum) on 16 vCPUs, summing to 9.3 min.", "r²SCAN+rVV10 single point with band energies, 6 runs: from 13 s (48 atoms, 12 k-points, bands at 1 k-point) to 7.4 min (240 atoms, 6 k-points, bands at 14 k-points, cell with vacuum) on 16 vCPUs (Intel Xeon), summing to 17 min.", "HSE06 single point with band energies (48 atoms, 12 k-points, bands at 1 k-point): 33 s on 16 vCPUs (Intel Xeon).", "HSE06 single point, 4 runs (cell with vacuum): from 24 s (48 atoms, 6 k-points) to 2.8 min (96 atoms, 3 k-points) on 16 vCPUs, summing to 6.5 min.", "Together these used 26 vCPU-hours.", "These runs were for 4 cuts of its faces together."]}}